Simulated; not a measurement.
{"formula": "Pt2GaSb", "space_group": "P-6m2", "property": "relaxed structure and formation energy", "method": {"name": "r²SCAN", "program": "our DFT code", "known_error": "On compounds other than oxides and halides in our tests, it missed measured formation enthalpies by 0.06 eV per atom and volumes by 1.6% on average. Its competing phases and elements may have used any of our builds. Put on one zero, their energies agreed within 0.13 meV per atom in nine of ten, but about one magnetic run in fifty ended in another state."}, "notes": ["A learned potential took the relaxation's first steps, and DFT finished it. No distortion of lower symmetry was looked for, except any that an order of spins or orbitals brings, so the crystal may be unstable against one.", "The values with spin–orbit coupling rest on a further run, with no atom moved. All the others leave it out. In our tests on six compounds, our DFT code and VASP differed by 0.01 eV per atom on average in the coupling's effect on the formation energy.", "The hull is built from a list of measured and predicted phases of these elements, in the same method. Most of those were relaxed by a learned potential and then loosely by DFT, which in a few left the potential's cell as it was.", "In our tests the cohesive energies of 22 transition metals missed by 0.4 eV per atom on average, and a compound carries its elements' errors in proportion.", "The states at the Fermi level are averaged over about 0.1 eV.", "The formation energy is relative to fcc Pt, α-Ga and rhombohedral Sb.", "Our list of phases has no other structure of this formula, so none was compared."], "structure": {"cell": {"a": 4.009, "c": 5.421}, "sites": [["Pt", "2g", 0, 0, 0.2436], ["Ga", "1c", "1/3", "2/3", 0], ["Sb", "1f", "2/3", "1/3", 0.5]], "relaxed_in": "r²SCAN", "before_relaxation": {"source": "a calculated one, made by putting other elements into a structure from the Materials Project or the Crystallography Open Database and relaxing it with the learned potential PET-OMat", "space_group": "P-6m2", "cell": {"a": 4.05, "c": 5.453}, "sites": [["Pt", "2g", 0, 0, 0.2443], ["Ga", "1c", "1/3", "2/3", 0], ["Sb", "1f", "2/3", "1/3", 0.5]]}}, "values": {"formation_energy_eV_per_atom": -0.552, "energy_above_hull_meV_per_atom": 42, "cohesive_energy_eV_per_atom": 4.74, "band_gap_eV": 0.0, "states_at_fermi_level_per_eV_per_atom": 0.36, "unenhanced_sommerfeld_coefficient_mJ_per_K2_per_mol_of_atoms": 0.84, "density_g_per_cm3": 12.8, "volume_Å3_per_atom": 18.86, "magnetic_order": "none", "formation_energy_with_spin_orbit_eV_per_atom": -0.518, "band_gap_with_spin_orbit_eV": 0.0, "states_at_fermi_level_with_spin_orbit_per_eV_per_atom": 0.36, "dimensions_of_bonding": 3, "is_polar": false, "nearest_neighbours_Å": {"Pt–Pt": 2.64, "Pt–Ga": 2.66, "Pt–Sb": 2.7}, "neighbours": {"Pt": "2 Pt at 2.64 and 2.78 Å, 3 Ga at 2.66 Å and 3 Sb at 2.70 Å", "Ga": "6 Pt at 2.66 Å", "Sb": "6 Pt at 2.70 Å [distorted trigonal prism]"}, "shortest_distances_of_other_pairs_Å": {"Ga–Sb": 3.56}, "lowest_mixture_of_other_formulas": [{"formula": "Pt3Ga2", "space_group": "P6_3/mmc", "share_of_atoms": 0.625, "formation_energy_eV_per_atom": -0.632, "structure_is_by_analogy": true}, {"formula": "PtSb2", "space_group": "Pa-3", "share_of_atoms": 0.375, "formation_energy_eV_per_atom": -0.53, "structure_is_from": "the Materials Project"}], "energy_above_that_mixture_meV_per_atom": 42}, "notes_on_the_results": {"notes": ["No lower state came from starting with parallel spins."]}, "run_times": {"relaxation_and_ground_state": ["The learned potential PET-MAD, first guess at the structure, which DFT may not use (4 atoms): 13 s on 4 vCPUs (AMD EPYC).", "Our DFT code, r²SCAN single point, 4 runs (4 atoms): from 6 s (567 k-points, light settings) to 9 s (567 k-points, spin-polarised, light settings) on 4 vCPUs (AMD EPYC), summing to 32 s.", "Our DFT code, r²SCAN relaxation (4 atoms, 567 k-points, 4 steps): 8 s on 4 vCPUs (AMD EPYC).", "Our DFT code, r²SCAN relaxation (4 atoms, 3,468 k-points, 4 steps): 12 s on 16 vCPUs (AMD EPYC).", "Our DFT code, r²SCAN single point with band energies (4 atoms, 800 k-points, bands at 218 k-points): 13 s on 4 vCPUs (AMD EPYC).", "Our DFT code, r²SCAN single point with density of states (4 atoms, 2,156 k-points): 17 s on 4 vCPUs (AMD EPYC).", "Our DFT code, r²SCAN+SOC single point with density of states (4 atoms, 2,156 k-points): 17 s on 16 vCPUs (AMD EPYC).", "Together these used 13 vCPU-minutes."]}}